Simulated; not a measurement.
{"property": "energy of a planar fault", "host": "PbTe", "host_structure": "rock-salt", "fault": "coherent twin boundary through the cations on (1 1 1)", "series": ["The coherent twin boundary through the cations on (1 1 1) in rock-salt crystals", "Planar faults in rock-salt PbTe"], "definition": "The energy is the excess over the perfect crystal, for each unit of the fault's area. The crystal is mirrored across the boundary.", "method": "r²SCAN, with plane waves and PAW, in a periodic cell of 32 atoms with no vacuum, and two boundaries in its 61 Å. The learned potential PET-MAD relaxed 4 shaken starts, and 4 in cells doubled in the plane. r²SCAN relaxed the ideal structure, the potential's lowest and a shake of the best, with the atoms and the cell's third vector free. No atom was added or removed. The plane waves faded out smoothly about a cutoff of 330 eV, with Gaussian smearing of 0.01 eV, and energies are taken to zero width. It was relaxed on 6×6×1 k-points, and its energy is on 10×10×1. The DFT code's search for lower electronic states ran on each final structure, and included magnetic ones. HSE06, PBEsol and LDA repeated it as single points on r²SCAN's structures, at 300, 300 and 300 eV. The structures were scaled by 0.986 for PBEsol and 0.976 for LDA, which brings the pure host to that functional's own volume. HSE06 took the coarser mesh, and its energies add r²SCAN's change from that to the finer one. TASK gave band edges alone. There is no spin–orbit coupling, and no vibration or temperature. Neighbours are listed out to 3.99 Å, or to 1.22 times the nearest one's distance if that is more.", "known_errors": "Boundaries of this sort haven't been checked against measurements. Cells half as long again moved 14 faults' energies by 1.2 mJ/m² (0.5%) on average, and at most by 9 (2.5%). A search with about three times the starts changed none of 19 boundaries drawn at random.", "fault_energy_mJ_per_m2": {"r2SCAN": 211, "HSE06": 205, "PBEsol": 188, "LDA": 202}, "agreement": "The methods agree on the sign. They span 23, or 11% of their mean size.", "band_edges": {"about": "These are one-electron levels of the repeated cell, with no exciton. Each shift is from the perfect crystal's edge, aligned by the atoms' potentials midway between faults, and a narrowing over the gap means that the bands overlap. r²SCAN looked for the edges at the crystal's valleys and along lines of the plane's zone, and the other functionals took its best k-points, which are in the cell's first two reciprocal vectors. A share is a level's within 4 Å of a fault's middle, where 31% of the atoms lie. A level that the fault binds weakly or repels depends on the faults' spacing. A shift away from the gap comes from the repetition, and a lone fault has none. Against 12 measured falls of an exciton's energy at stacking faults, HSE06's narrowing had a median error of 23% (0.03 eV). It was within 15% for six of seven faults in 4H-SiC and 78% too large for the (4,1) fault, and 31 to 52% too small in GaN, ZnO and GaAs. Other boundaries' levels weren't checked. Cells half as long again moved five narrowings by 0.02 eV (14%) on average, and more than doubled 3C-SiC's, which is polar.", "HSE06": {"perfect_gap_eV": 1.193, "narrowing_eV": 0.03, "last_filled_level": {"shift_eV": -0.035, "share_near_a_fault": 0.12, "k_in_the_plane": [0.0, 0.0]}, "first_empty_level": {"shift_eV": -0.065, "share_near_a_fault": 0.44, "k_in_the_plane": [0.5, 0.0]}}, "r2SCAN": {"perfect_gap_eV": 1.092, "narrowing_eV": 0.049, "last_filled_level": {"shift_eV": -0.032, "share_near_a_fault": 0.13, "k_in_the_plane": [0.0, 0.0]}, "first_empty_level": {"shift_eV": -0.08, "share_near_a_fault": 0.46, "k_in_the_plane": [0.5, 0.0]}}, "TASK": {"perfect_gap_eV": 1.759, "narrowing_eV": 0.063, "last_filled_level": {"shift_eV": -0.033, "share_near_a_fault": 0.1, "k_in_the_plane": [0.0, 0.0]}, "first_empty_level": {"shift_eV": -0.096, "share_near_a_fault": 0.48, "k_in_the_plane": [0.5, 0.0]}}, "agreement_on_the_narrowing": "The methods agree on the sign. They span 0.033, or 70% of their mean size."}, "at_the_fault_r2SCAN": {"energy_for_each_cell_of_the_plane_meV": 243.9, "area_of_that_cell_ang2": 18.49, "on_the_coarser_mesh_mJ_per_m2": 211, "expansion_along_the_normal_ang": 0.205, "nearest_inequivalent_atoms": [{"element": "Pb", "height_ang": -3.88, "neighbours_ang": "6 Te at 3.267", "bader_charge_e": 0.78}, {"element": "Te", "height_ang": -1.99, "neighbours_ang": "3 Pb at 3.268, 3 Pb at 3.331", "bader_charge_e": -0.79}, {"element": "Pb", "height_ang": 0.0, "neighbours_ang": "6 Te at 3.331", "bader_charge_e": 0.79}]}, "starts_on_the_coarser_mesh_r2SCAN": [{"start": "the ideal structure", "atoms": 32, "energy_mJ_per_m2": 211, "sideways_move_from_the_ideal_ang": 0.0, "ended": "as the one given"}, {"start": "the potential's lowest", "atoms": 32, "energy_mJ_per_m2": 211, "sideways_move_from_the_ideal_ang": 0.0}, {"start": "a shake of the best", "atoms": 32, "energy_mJ_per_m2": 211, "sideways_move_from_the_ideal_ang": 0.01}], "perfect_crystal_r2SCAN": {"space_group": "Fm-3m (225)", "unstrained_cell_to_which_the_indices_refer": {"a_ang": 6.535, "b_ang": 6.535, "c_ang": 6.535, "alpha": 90.0, "beta": 90.0, "gamma": 90.0}, "bulk_modulus_at_fixed_shape_and_sites_GPa": 42, "unstrained_gap_eV": 1.09, "atoms": [{"element": "Te", "neighbours_ang": "6 Pb at 3.267", "bader_charge_e": -0.78}, {"element": "Pb", "neighbours_ang": "6 Te at 3.267", "bader_charge_e": 0.78}]}, "structure_r2SCAN": {"space_group": "P6_3/mmc (194)", "cell_ang": [[4.621, 0.0, 0.0], [2.31, 4.002, 0.0], [0.0, 0.0, 60.776]], "atoms_ang": ["Pb 4.621 2.668 -0.185", "Te 0.000 0.000 1.701", "Pb 2.310 1.334 3.587", "Te 4.621 2.668 5.473", "Pb 0.000 0.000 7.359", "Te 2.310 1.334 9.242", "Pb 4.621 2.668 11.127", "Te 0.000 0.000 13.014", "Pb 2.310 1.334 15.009", "Te 0.000 0.000 17.003", "Pb 4.621 2.668 18.891", "Te 2.310 1.334 20.775", "Pb 0.000 0.000 22.658", "Te 4.621 2.668 24.544", "Pb 2.310 1.334 26.430", "Te 0.000 0.000 28.316", "Pb 4.621 2.668 30.203", "Te 2.310 1.334 32.089", "Pb 0.000 0.000 33.975", "Te 4.621 2.668 35.861", "Pb 2.310 1.334 37.747", "Te 0.000 0.000 39.630", "Pb 4.621 2.668 41.514", "Te 2.310 1.334 43.402", "Pb 0.000 0.000 45.396", "Te 2.310 1.334 47.391", "Pb 4.621 2.668 49.278", "Te 0.000 0.000 51.163", "Pb 2.310 1.334 53.046", "Te 4.621 2.668 54.932", "Pb 0.000 0.000 56.818", "Te 2.310 1.334 58.704"]}, "run_times": ["r²SCAN relaxation of the perfect crystal, in the DFT code (2 atoms): 7 s on 8 vCPUs (AMD EPYC).", "a search of a boundary's structures on the learned potential PET-MAD (32 atoms): 40 s on 16 vCPUs (AMD EPYC).", "r²SCAN relaxation of a fault, with single points of it and of the perfect crystal, in the DFT code (32 atoms): 436 s on 16 vCPUs (Intel Xeon).", "HSE06 single points on r²SCAN's structures, in the DFT code (32 atoms): 488 s on 16 vCPUs (AMD EPYC).", "PBEsol search for the perfect crystal's volume, in the DFT code (2 atoms): 6 s on 8 vCPUs (AMD EPYC 9755).", "PBEsol single points on r²SCAN's structures, in the DFT code (32 atoms): 181 s on 16 vCPUs (Intel Xeon 6975P-C).", "LDA search for the perfect crystal's volume, in the DFT code (2 atoms): 6 s on 8 vCPUs (AMD EPYC 9755).", "LDA single points on r²SCAN's structures, in the DFT code (32 atoms): 159 s on 16 vCPUs (Intel Xeon 6975P-C).", "TASK single points on r²SCAN's structures, in the DFT code (32 atoms): 320 s on 16 vCPUs (AMD EPYC)."]}